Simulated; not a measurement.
{"formula": "ZrTi3N4", "space_group": "Pm-3m", "property": "dilute substitutional solute", "of": {"solute": "Pd"}, "method": {"name": "r²SCAN supercell, relaxed in a fixed cell and corrected for its strain", "program": "dft", "known_error": "In pure non-magnetic metals, plain r²SCAN missed 22 measured heats of solution by 0.13 eV on average and up to 0.5, 32 changes of volume by 0.6 Å³ and up to 3.8, with transition metals' the worst, and 18 bindings with a vacancy by 0.07 eV and up to 0.2, and all three heats at saturation were 0.3 to 0.7 eV too high; no compound was checked."}, "notes": ["One atom of Pd took the place of one of N or Ti or Zr in a supercell of 72 atoms that repeats every 9.7 Å, and the atoms were relaxed in the fixed cell. Each of four unlike sites was calculated.", "An element's sites are numbered in the order in which the structure lists them."], "caution": "Some of these results are doubtful; see the notes after them.", "structure": {"cell": {"a": 4.343}, "sites": [["Zr", "1a", 0, 0, 0], ["Ti", "3c", 0, 0.5, 0.5], ["N", "1b", 0.5, 0.5, 0.5], ["N", "3d", 0.5, 0, 0]], "relaxed_in": "r²SCAN", "starting_structure": "an ordered model of a disordered alloy, made by putting other elements into a structure from the Materials Project or the Crystallography Open Database and relaxing it with the learned potential PET-OMat"}, "values": {"replaces": "N", "site": ["N", "1b", 0.5, 0.5, 0.5], "heat_of_solution_from_its_element_eV": 1.83, "chemical_potential_of_the_replaced_atom_for_that_heat_from_its_element_eV": -2.92, "replaces_at_saturation": "Ti", "heat_of_solution_at_saturation_eV": 2.06, "change_of_volume_Å3_per_solute_atom": 13.2, "strongest_binding_with_a_neighbouring_vacancy_that_is_not_rare_beside_it_at_that_chemical_potential_eV": 2.16, "that_vacancy_is_of": "Ti"}, "ground_state": {"method": "r²SCAN", "program": "dft", "energy_above_hull_meV_per_atom": 74, "magnetic_order": "none"}, "notes_on_the_results": {"notes": ["Its heat of solution on N1 is 1.83 eV, counted from fcc Pd (space group Fm-3m, ferromagnetic in r²SCAN, unlike the real metal; the moments lower that metal by about 10 meV per Pd atom). By these energies the host lies above a mixture of other phases, and so can't grow in equilibrium. The conditions that those would set stand in for its growth, and of them the one that favours the solute most is taken, with a chemical potential, counted from the element at 0 K, of −2.92 eV for N, in equilibrium with solid TiN from the Materials Project and solid Ti₆N₅ from Alexandria. The heat would be 1.89 eV on Ti, 3.33 eV on Zr and 4.13 eV on N2, in the growth that favours each. So those differences needn't be site preferences. The Pd prefers the site of N1 to that of Ti by 1.95 eV where the host is grown poorest in N, and the site of Ti to that of Zr by 1.44 eV where it is poorest in Ti or Zr. At saturation the heat on Ti is 2.06 eV, with chemical potentials, counted from the elements at 0 K, of −0.17 eV for Pd and −2.86 eV for Ti, in equilibrium with N₂ gas at 1000 K and 1 bar, solid TiN from the Materials Project, solid ZrN from our own calculations and solid ZrPd₃ from the Materials Project. That heat depends on how stable solid ZrN really is, for which only a predicted structure was used. The higher the heat at saturation, the less dissolves. The host lies 74 meV per atom above its competing phases of other formulas, and is taken as level with them for the chemical potentials, which is a convention: setting them by the host and some of those phases could move a heat by many times that much.", "With the Pd on N1, relaxing moves the nearest atoms: 6 Ti by 0.26 Å outwards. The Pd stays on the site, and as nearest neighbours has 6 Ti at 2.43 Å. By the cell's stress and the host's bulk modulus, each atom of Pd would swell the crystal by 13.2 Å³, or 129% of a mean atom's volume. For the fixed cell's strain, 0.14 eV has been taken off its energy there. For a large misfit, larger cells changed the heats by up to 0.2 eV in our three tests, and may change them by more. The Pd has next to no moment.", "On Ti the Pd would change the volume by +5.5 Å³, and has 6 N at 1.99 to 2.76 Å and 3 Ti at 2.75 Å. On Zr it would change the volume by +1.1 Å³, and has 6 N at 1.97 to 2.62 Å. On N2 it would change the volume by +14.7 Å³, and has 2 Zr at 2.38 Å and 4 Ti at 2.41 Å.", "Its binding energy with a vacancy of Ti at 2.17 Å is 2.16 eV, so they attract. There the Pd, which is on N1, moves 1.06 Å towards the empty site, which is 49% of the way. With other neighbours it is 0.20 eV for N2 at 3.07 Å, −0.26 eV for Zr at 3.76 Å and −0.30 eV for N1 at 4.34 Å. Each is counted from the solute and the vacancy in cells of their own, with every cell corrected for its strain. With the vacancy of Ti at 2.17 Å, the Pd has gone 49% of the way to that site, and the pair might part more easily by leaving it there. A lone vacancy takes −0.12 eV on N1, 0.23 eV on N2, 1.62 eV on Ti and 2.26 eV on Zr, in the growth for which the heat of solution is given. With a cost under zero, by these energies the host would lose many such atoms in that growth, and a vacancy is rare only by comparison. The vacancies' order may differ at other chemical potentials. No other form of a vacancy was sought, such as one in which another element's atom has moved in or two neighbours have bonded, and that can be much cheaper. A vacancy of Ti is rare on its own, as it takes over 0.3 eV more than the cheapest. But at its best place beside the Pd it's cheaper than any lone vacancy, and no other there is over 0.3 eV cheaper still, so its binding counts. Any other kind that takes over 0.3 eV more than the cheapest is rare, and its binding doesn't count. No binding was calculated with the Pd on Ti, where its heat is within 0.1 eV of the lowest.", "A vacancy of Ti at 2.17 Å gains 2.16 eV beside the Pd, and alone takes only 1.62 eV in the growth for which the heat of solution is given. So by these energies the Pd would make its own vacancy, and dissolve more cheaply than the heat of solution says, which is for the lone atom.", "No site between the atoms was calculated. Each cell without a vacancy was relaxed again after the Pd had been pushed 0.3 Å off its place, so that no symmetry could hold it. That lowered the cell's energy by 0.28 eV for the lone Pd on Ti and 0.28 eV for the lone Pd on Zr, and the results above are for those forms. The cells with a vacancy kept their starting symmetry. A lower form may still have been missed. Zero-point motion and the entropy of vibrations are left out."]}, "run_times": {"this_property": ["Choice of a supercell: 3 s on 16 vCPUs (AMD EPYC).", "r²SCAN single point, 7 runs: from 72 s (8 atoms, 1,944 k-points) to 8.9 min (72 atoms, 3×3×3 k-mesh, spin-polarised) on 4 vCPUs, summing to 34 min.", "r²SCAN single point, 28 runs: from 25 s (8 atoms, 1,944 k-points) to 16 min (71 atoms, 6×6×6 k-mesh) on 16 vCPUs, summing to 1.8 h.", "r²SCAN relaxation in a fixed cell, 26 runs (3×3×3 k-mesh): from 22 s (72 atoms, 5 steps) to 6.6 min (71 atoms, 6 steps) on 16 vCPUs, summing to 58 min.", "r²SCAN relaxation in a fixed cell, 4 runs (3×3×3 k-mesh): from 63 s (72 atoms, 5 steps) to 5.7 min (72 atoms, 4 steps) on 4 vCPUs (Intel Xeon), summing to 11 min.", "Together these used 48 vCPU-hours.", "Its runs, timed or not, include those on the perfect crystal, but not any shared ones behind its elements' energies and its competing phases."]}}